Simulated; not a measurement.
{"formula": "Sc3CoAg", "space_group": "Fmmm", "property": "relaxed structure and formation energy", "method": {"name": "r²SCAN", "program": "dft", "known_error": "On magnetic metals in our tests, it missed measured formation enthalpies by 0.08 eV per atom and volumes by 2% on average. Its competing phases and elements may have used any of our builds. Put on one zero, their energies agreed within 0.13 meV per atom in nine of ten, but about one magnetic run in fifty ended in another state."}, "notes": ["A learned potential took the relaxation's first steps, and DFT finished it. No distortion of lower symmetry was looked for, except any that an order of spins or orbitals brings, so the crystal may be unstable against one.", "The hull is built from a list of measured and predicted phases of these elements, in the same method. Most of those were relaxed by a learned potential and then loosely by DFT, which in a few left the potential's cell as it was.", "In our tests the cohesive energies of 22 transition metals missed by 0.4 eV per atom on average, and a compound carries its elements' errors in proportion.", "The states at the Fermi level are averaged over about 0.1 eV.", "A label such as Sc1 counts that element's sites, in the structure's order.", "The formation energy is relative to hcp Sc (ferromagnetic in r²SCAN, unlike the real metal; the moments lower that metal by about 40 meV per Sc atom), ferromagnetic fcc Co (lower in r²SCAN than its usual form) and fcc Ag.", "Our list of phases has no other structure of this formula, so none was compared.", "r²SCAN puts the magnetic metals Cr, Fe and Co too low in energy beside many of their compounds, so one that has been made can seem unstable, most of all where that element is among its competing phases. In our tests, the formation energies of CoSb, Co₂P, Zr₂Co, HfCo₂, FeGe, FeSi and Cr₃Si lay about 0.1 to 0.2 eV per atom above measured ones, but those of Pt's alloys with Cr or Fe (CrPt₃, FePt, FePt₃ and Fe₃Pt) lay about as far below."], "caution": "Some of these results are doubtful; see the notes after them.", "structure": {"cell": {"a": 5.851, "b": 9.012, "c": 14.705}, "sites": [["Sc", "8i", 0, 0, 0.1998], ["Sc", "16m", 0, 0.1924, 0.3905], ["Co", "8f", 0.25, 0.25, 0.25], ["Ag", "8g", 0.2224, 0, 0]], "relaxed_in": "r²SCAN", "before_relaxation": {"source": "a calculated one from the Alexandria database", "space_group": "Fmmm", "cell": {"a": 5.838, "b": 9.032, "c": 14.84}, "sites": [["Sc", "8i", 0, 0, 0.1991], ["Sc", "16m", 0, 0.1916, 0.3894], ["Co", "8f", 0.25, 0.25, 0.25], ["Ag", "8g", 0.2244, 0, 0]]}}, "values": {"formation_energy_eV_per_atom": -0.176, "energy_above_hull_meV_per_atom": 76, "cohesive_energy_eV_per_atom": 4.11, "band_gap_eV": 0.0, "states_at_fermi_level_per_eV_per_atom": 0.6, "unenhanced_sommerfeld_coefficient_mJ_per_K2_per_mol_of_atoms": 1.41, "density_g_per_cm3": 5.17, "volume_Å3_per_atom": 19.39, "magnetic_order": "antiferromagnetic", "kind_of_order_is_decided_in_this_method": true, "net_moment_μB_per_formula_unit": 0.0, "dimensions_of_bonding": 3, "is_polar": false, "nearest_neighbours_Å": {"Sc–Co": 2.58, "Ag–Ag": 2.6}, "neighbours": {"Sc1": "4 Co at 2.79 Å, 10 Sc at 3.07 to 3.65 Å and 2 Ag at 3.21 Å", "Sc2": "2 Co at 2.58 Å (69° apart), 2 Ag at 2.87 Å and 8 Sc at 3.07 to 3.65 Å [2 more Ag at 3.46 Å]", "Co": "8 Sc (4 at 2.58 and 4 at 2.79 Å) and 2 Co at 2.93 Å", "Ag": "1 Ag at 2.60 Å and 6 Sc (4 at 2.87 and 2 at 3.21 Å)"}, "lowest_mixture_of_other_formulas": [{"formula": "Sc2CoAg", "space_group": "P4/mmm", "share_of_atoms": 0.8, "formation_energy_eV_per_atom": -0.314, "structure_is_from": "Alexandria"}, {"formula": "Sc", "share_of_atoms": 0.2}], "energy_above_that_mixture_meV_per_atom": 76}, "notes_on_the_results": {"notes": ["DFT often gives a metal weak moments that the real one lacks, so this one's may not be real."]}, "run_times": {"relaxation_and_ground_state": ["The learned potential PET-OMat, first guess at the structure, which DFT may not use (10 atoms): 12 s on 4 vCPUs (AMD EPYC).", "r²SCAN single point, 4 runs (10 atoms): from 14 s (240 k-points, light settings) to 50 s (240 k-points, spin-polarised, light settings) on 4 vCPUs (AMD EPYC), summing to 2.3 min.", "r²SCAN single point, 9 runs (spin-polarised): from 18 s (10 atoms, 360 k-points, light settings) to 1.7 min (20 atoms, 180 k-points, light settings) on 16 vCPUs (AMD EPYC), summing to 5.8 min.", "r²SCAN relaxation, 2 runs (spin-polarised): 30 s (10 atoms, 245 k-points, 5 steps) and 81 s (20 atoms, 120 k-points, 6 steps) on 16 vCPUs (AMD EPYC).", "r²SCAN single point (20 atoms, 120 k-points, spin-polarised, light settings): 1.9 min on 16 vCPUs (AMD EPYC).", "r²SCAN single point with band energies (20 atoms, 252 k-points, bands at 118 k-points, spin-polarised): 99 s on 16 vCPUs (AMD EPYC).", "Together these used 3.1 vCPU-hours."]}}